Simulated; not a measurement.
{"formula": "CsLuBeSe3", "space_group": "Cmcm", "property": "spin–orbit splittings at the band edges", "method": {"name": "r²SCAN with spin–orbit coupling", "program": "dft", "known_error": "In our tests on 11 semiconductors with no atom heavier than tellurium, r²SCAN's split-off energies were typically 5% under the measured ones (in Carrier and Wei, arXiv:cond-mat/0403409), while its gaps are usually too narrow, and its spin splittings have had only one test against measurement (Sakano et al., arXiv:1205.3005)."}, "notes": ["The bands, and so the gap, were made self-consistent with spin–orbit coupling, with no atom moved.", "The crystal has an inversion, which with time reversal keeps every level twofold, so no band's spins are split.", "Coordinates of k are in the reciprocal axes of the conventional cell.", "The remaining notes are on the crystal's structure and ground state.", "The gap in r²SCAN+rVV10 is typically 20 to 30% too narrow, by our tests."], "caution": "Some of these results are doubtful; see the notes after them.", "values": {"r²SCAN_gap_without_the_coupling_eV": 2.52, "r²SCAN_gap_with_the_coupling_eV": 2.44, "valence_top_at": "Γ", "conduction_bottom_at": "zone-boundary point k = (0, 1, 0)", "valence_spin_splitting_meV": 0, "valence_spin_splitting_coefficient_α_eV_Å": 0, "conduction_spin_splitting_meV": 0, "conduction_spin_splitting_coefficient_α_eV_Å": 0}, "structure": {"cell": {"a": 3.957, "b": 15.814, "c": 10.578}, "sites": [["Cs", "4c", 0, 0.2628, 0.25], ["Lu", "4a", 0, 0, 0], ["Be", "4c", 0, 0.541, 0.25], ["Se", "4c", 0, 0.9523, 0.25], ["Se", "8f", 0, 0.3855, 0.5703]], "relaxed_in": "r²SCAN+rVV10", "starting_structure": "a calculated one from the Open Quantum Materials Database"}, "ground_state": {"method": "r²SCAN+rVV10", "program": "dft", "energy_above_hull_meV_per_atom": 0, "magnetic_order": "none"}, "notes_on_the_results": {"notes": ["Without the coupling, the valence edge at Γ has three levels within 260 meV. With it, the second pair of levels there lies 230 meV lower than the first, and the third 329 meV lower. The closest fit to one threefold level has a split-off energy of 131 meV. That doesn't count as a value, since without the coupling another level lies only 199 meV beyond them, and may be among those pairs.", "Without the coupling, the conduction edge isn't a threefold level that lies clear of the other bands, so it gets no split-off energy."]}, "run_times": {"this_property": ["r²SCAN single point, 2 runs (12 atoms): 19 s (48 k-points) and 41 s (120 k-points) on 4 vCPUs (Intel Xeon).", "r²SCAN single point with band energies (12 atoms, 48 k-points, bands at 66 k-points): 18 s on 16 vCPUs (Intel Xeon).", "r²SCAN single point with band energies (12 atoms, 48 k-points, bands at 18 k-points): 24 s on 4 vCPUs (Intel Xeon).", "r²SCAN+SOC single point with band energies (12 atoms, 48 k-points, with a search for the band edges over many further k-points): 13 s on 16 vCPUs (Intel Xeon).", "Together these used 14 vCPU-minutes."]}}